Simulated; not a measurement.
{"formula": "WB", "space_group": "I4_1/amd", "property": "relaxed structure and ground state", "method": {"name": "revPBE+D3", "program": "dft", "in_general": "The crystal is relaxed with density functional theory in a plane-wave PAW code, using revPBE+D3, with spin. That is revPBE, a GGA functional, with the D3(BJ) correction for dispersion forces. DFT starts from a learned potential's guess (PET-MAD or PET-OMat) where that lies near the starting structure, and from the starting structure too where the guess goes far. A few collinear magnetic orders are tried wherever a moment survives, and the relaxation keeps the starting symmetry unless such an order lowers it. All this is at 0 K, for perfectly ordered crystals, without zero-point energy, spin–orbit coupling or a Hubbard U."}, "values": {"volume_Å3_per_atom": 10.13, "density_g_per_cm3": 15.95, "formation_energy_eV_per_atom": -0.475, "band_gap_eV": 0.0, "magnetic_order": "none"}, "structure": {"origin_choice": 2, "cell": {"a": 3.106, "c": 16.798}, "sites": [["W", "8e", 0, 0.25, 0.0721], ["B", "8e", 0, 0.25, 0.2187]], "relaxed_in": "revPBE+D3", "starting_structure": "a measured one from the Crystallography Open Database", "before_relaxation": {"space_group": "I4_1/amd", "origin_choice": 2, "cell": {"a": 3.115, "c": 16.93}, "sites": [["W", "8e", 0, 0.25, 0.072], ["B", "8e", 0, 0.25, 0.227]]}}, "measured": ["Measured at an unlisted temperature: a = 3.115 Å and c = 16.930 Å (Wyckoff, Crystal Structures, volume 1, 1963; COD 9008954). The relaxed volume is 1.4% smaller. In the measured cell, the relaxed fractional coordinates put every atom within 0.15 Å of its measured place. One B atom's 2 nearest B in the measured crystal lie at a mean of 1.74 Å, and in the relaxed one the same atoms lie at a mean of 1.88 Å. Either the calculation or the measurement may be at fault, since published coordinates are often much less sure than the cell."], "notes_on_the_results": {"notes": ["Relaxed WB: space group I4_1/amd, 8 atoms in the primitive cell, 10.13 Å³ per atom, 15.95 g/cm³", "Neighbours: W has 7 B (4 at 2.30, 2 at 2.33 and 1 at 2.46 Å) and 10 W (4 at 2.82, 2 at 2.88 and 4 at 3.11 Å). B has 2 B at 1.87 Å (112° apart) and 7 W (4 at 2.30, 2 at 2.33 and 1 at 2.46 Å).", "Formation energy: −0.475 eV per atom, from bcc W (space group Im-3m) and α-rhombohedral B (space group R-3m).", "Magnetism: no moments. No lower state came from starting with parallel spins.", "Band gap (revPBE+D3): none, so it is a metal. The density of states at the Fermi level, averaged over about 0.1 eV, is 0.29 per eV per atom."]}, "run_times": {"this_calculation": ["revPBE+D3 single point, 5 runs (8 atoms): from 6 s (100 k-points, spin-polarised) to 10 s (1,024 k-points) on 4 vCPUs (Intel Xeon), summing to 40 s.", "revPBE+D3 relaxation (8 atoms, 576 k-points, 6 steps): 14 s on 4 vCPUs (Intel Xeon).", "revPBE+D3 single point with band energies (8 atoms, 675 k-points, bands at 255 k-points): 16 s on 4 vCPUs (Intel Xeon).", "s-dftd3, D3 dispersion energies at several volumes (8 atoms): 2 s on 4 vCPUs (AMD EPYC).", "Together these used 4.8 vCPU-minutes."]}}